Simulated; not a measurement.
{"formula": "Ti2Cu", "space_group": "I4/mmm", "property": "surface energy and work function", "of": {"face": "(1 0 3)", "termination": "Ti2Cu, with Ti2Cu at 2.26 Å beneath it as cut"}, "method": {"name": "r²SCAN on a slab", "program": "dft", "known_error": "In our r²SCAN tests, work functions were 0.2 eV too low on average and up to 0.7 (37 faces of 16 crystals), and five elements' mean surface energies within 21% of measurement; compounds' are untested."}, "notes": ["The surface stress is rough: in our test on one face of a metal, it went from 0.8 to 1.9 N/m with the mesh and the thickness.", "The cut breaks 24.8 Ti–Ti (2.80 to 3.45 Å), 19.8 Ti–Cu (2.69 Å) and 5.0 Cu–Cu (2.92 Å) bonds per nm², for the two new faces together.", "The slab is bare and stoichiometric. A learned potential (PET-OMat) chose its cut and starting positions, from which r²SCAN relaxed it. A reconstruction may have been missed, and no other thickness was tried."], "values": {"surface_energy_J_per_m2": 2.09, "work_function_eV": 4.24, "tensile_surface_stress_averaged_over_directions_N_per_m": 1.9, "outer_atoms_move_out_from_slab_middle_A": {"Ti": -0.02, "Cu": -0.15}}, "structure": {"cell": {"a": 2.922, "c": 10.681}, "sites": [["Ti", "4e", 0, 0, 0.3387], ["Cu", "2a", 0, 0, 0]], "relaxed_in": "r²SCAN", "starting_structure": "a calculated one from the Materials Project", "slab": {"atoms": 21, "thickness_A": 15.8, "surface_cell": {"a": 2.92, "b": 7.06, "gamma": 101.9}}}, "ground_state": {"method": "r²SCAN", "program": "dft", "energy_above_hull_meV_per_atom": 0, "magnetic_order": "none"}, "run_times": {"this_property": ["The learned potential PET-OMat, first guess at the structure, which DFT may not use (3 atoms): 9 s on 4 vCPUs (AMD EPYC).", "The learned potential PET-OMat, screening and relaxations of candidate slabs, 3 runs (at most 112 atoms): from 30 s (1 face) to 2.0 min (13 faces) on 16 vCPUs (AMD EPYC), summing to 3.1 min.", "r²SCAN relaxation in a fixed cell (9 atoms, 169 k-points, cell with vacuum, 4 steps): 2.3 min on 4 vCPUs (AMD EPYC).", "r²SCAN relaxation in a fixed cell, 3 runs (cell with vacuum): from 5.2 min (18 atoms, 91 k-points, 5 steps) to 15 min (36 atoms, 52 k-points, 8 steps) on 16 vCPUs (AMD EPYC), summing to 26 min.", "r²SCAN single point, 5 runs: from 21 s (3 atoms, 4,693 k-points) to 74 s (6 atoms, 2,185 k-points) on 4 vCPUs, summing to 4.1 min.", "r²SCAN single point, 3 runs (cell with vacuum): from 2.0 min (36 atoms, 95 k-points) to 2.9 min (18 atoms, 190 k-points) on 16 vCPUs, summing to 7.0 min.", "Together these used 9.9 vCPU-hours.", "These runs were for 4 cuts of its faces together."]}}